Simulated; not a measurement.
{"formula": "RbUO3", "space_group": "Pm-3m", "property": "electric field gradients and quadrupole couplings", "method": {"name": "r²SCAN+U (U = 1 eV on uranium)", "program": "dft", "known_error": "In our tests on 74 crystals, none a known magnet or with a U, 83 quadrupole couplings lay typically 10% from the measured ones, but small ones can be far off, and in four salts with nearly degenerate d orbitals Fe's Mössbauer splittings were mostly 1.6 to 3 times too large."}, "notes": ["The gradients are for atoms at rest. Vzz is the tensor's principal value of largest size. A coupling is the size of eQVzz/h, for the isotope's tabulated quadrupole moment Q (Stone, IAEA, INDC(NDS)-0833, 2021).", "Spin–orbit coupling is left out, which can move the gradients at and beside U. In our tests it moved some heavy elements' by next to nothing, and Bi's in Bi₂Se₃ by over half.", "The gradients are those of the magnetic state, whose order, uneven filling of the orbitals or slight distortion can give a site a gradient or an asymmetry that the structure's symmetry forbids. Where it makes a site's atoms differ, the largest is given. An NQR line leaves out the hyperfine field of that order, which would split it.", "The remaining notes are on the crystal's structure and ground state.", "The ground state's moments on uranium are the spins alone, without the orbital moments that spin–orbit coupling brings. The real moments on uranium, and their order, may be quite different, or they may vanish.", "In our tests on UO₂, CeO₂ and CeF₃, the gap in r²SCAN+U was about 1 to 3 eV too narrow (against the measured gaps in Chen and Kaltsoyannis, J. Phys. Chem. C 126, 11426, 2022; Lukens et al., Chemical Science, 2023; and Itoh et al., Journal of Luminescence, 2009).", "With spin–orbit coupling a gap in r²SCAN+U is usually too narrow, so it needn't be nearer the real one than the gap without.", "r²SCAN+U can choose the wrong magnetic order, or give one to a crystal that really has none."], "caution": "The crystal's structure or ground state is in some doubt; see the notes after the results.", "structure": {"cell": {"a": 4.336}, "sites": [["Rb", "1a", 0, 0, 0], ["U", "1b", 0.5, 0.5, 0.5], ["O", "3c", 0, 0.5, 0.5]], "relaxed_in": "r²SCAN+U (U = 1 eV on uranium)", "starting_structure": "a measured one from the Crystallography Open Database"}, "values": {"sites": {"Rb": {"Vzz_1e21_V_per_m2": 0.0}, "U": {"Vzz_1e21_V_per_m2": 0.0}, "O": {"Vzz_1e21_V_per_m2": 1.85, "asymmetry": 0.0, "Vzz_axis": "along ⟨100⟩ (towards a neighbouring U)", "isotope": "17O", "quadrupole_coupling_size_MHz": 1.15, "highest_NQR_line_MHz": 0.344}}}, "ground_state": {"method": "r²SCAN+U", "program": "dft", "energy_above_hull_meV_per_atom": 0, "magnetic_order": "antiferromagnetic"}, "notes_on_the_results": {"notes": ["Among the atoms of O, Vzz lies along 3 different directions.", "By Löwdin's projections, O's p orbital along the axis of Vzz holds 1.53 electrons, and the two across it 1.66 each on average. These counts move charge from anions to cations, so they compare only between sites with like neighbours, and to about 0.03 electron. In our tests an imbalance of under 0.2 electron followed the gradient poorly.", "The remaining notes are on the crystal's structure and ground state.", "The electrons with a U may settle in several states, and this is the lowest that a search found in this cell."]}, "run_times": {"this_property": ["r²SCAN+U single point with electric field gradients (10 atoms, 6×6×6 k-mesh, spin-polarised): 16 s on 4 vCPUs (AMD EPYC).", "r²SCAN+U single point (10 atoms, 6×6×6 k-mesh, spin-polarised): 20 s on 4 vCPUs (AMD EPYC).", "Together these used 2.4 vCPU-minutes."]}}